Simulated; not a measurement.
{"formula": "Li2PbGeSe4", "space_group": "Cm", "property": "band gap", "method": {"name": "HSE06, without phonons or spin–orbit coupling, but for the values that name the coupling", "program": "dft", "known_error": "In our tests on 56 compounds of Tl, Pb or Bi, HSE06 without spin–orbit coupling missed the measured gap by 0.5 eV on average, and was usually too wide."}, "notes": ["HSE06's band edges were sought on its k-mesh, at points where the ground state's bands lie at or near their edges, and where its own levels pointed to a narrower gap. So a place that symmetry doesn't fix is usually taken from those bands, and is only rough.", "The change that spin–orbit coupling makes to the gap is from HSE06 made self-consistent with it.", "In our tests on 16 gaps under 4 eV, HSE06 with the coupling was 0.2 eV narrower than measured on average, and it can be 1 eV narrower in an ionic crystal.", "Coordinates of k are in the reciprocal axes of the conventional cell."], "structure": {"cell": {"a": 8.241, "b": 9.706, "c": 6.35, "beta": 129.83}, "sites": [["Li", "4b", 0, 0.2494, 0], ["Pb", "2a", 0.0315, 0, 0.5395], ["Ge", "2a", 0.4948, 0, 0.4884], ["Se", "2a", 0.1362, 0, 0.0839], ["Se", "2a", 0.5135, 0, 0.8754], ["Se", "4b", 0.1625, 0.3003, 0.5002]], "relaxed_in": "r²SCAN", "starting_structure": "a calculated one from the Open Quantum Materials Database"}, "values": {"band_gap_eV": 2.36, "gap_type": "indirect", "valence_top_at": "zone-boundary point k = (1, 0, −0.5)", "conduction_bottom_at": "near k = (0.56, 0, −0.57)", "least_direct_gap_eV": 2.58, "least_direct_gap_at": "near k = (0.82, 0.21, −0.56)", "band_gap_with_spin_orbit_eV": 1.77, "least_direct_gap_with_spin_orbit_eV": 1.84}, "ground_state": {"method": "r²SCAN", "program": "dft", "energy_above_hull_meV_per_atom": 0, "band_gap_eV": 1.92, "band_gap_with_spin_orbit_eV": 1.4, "magnetic_order": "none"}, "run_times": {"this_property": ["HSE06 single point with band energies, 2 runs (8 atoms): 7 s (3×3×3 k-mesh, bands at 4 k-points) and 25 s (60 k-points, bands at 8 k-points) on 16 vCPUs.", "HSE06+SOC single point with band energies (8 atoms, 3×3×3 k-mesh, bands at 4 k-points): 4.0 min on 16 vCPUs (Intel Xeon).", "Together these used 73 vCPU-minutes."]}}